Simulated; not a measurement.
{"formula": "SrP3", "space_group": "C2/m", "property": "relaxed structure and formation energy", "method": {"name": "r²SCAN", "program": "dft", "known_error": "On compounds other than oxides and halides in our tests, it missed measured formation enthalpies by 0.06 eV per atom and volumes by 1.6% on average. Its competing phases and elements may have used any of our builds. Put on one zero, their energies agreed within 0.13 meV per atom in nine of ten, but about one magnetic run in fifty ended in another state."}, "notes": ["A learned potential took the relaxation's first steps, and DFT finished it. No distortion of lower symmetry was looked for, except any that an order of spins or orbitals brings, so the crystal may be unstable against one.", "The hull is built from a list of measured and predicted phases of these elements, in the same method. Most of those were relaxed by a learned potential and then loosely by DFT, which in a few left the potential's cell as it was.", "A label such as Sr1 counts that element's sites, in the structure's order.", "The formation energy is relative to fcc Sr (ferromagnetic in r²SCAN, unlike the real metal; the moments lower that metal by about 8 meV per Sr atom) and black P (measured enthalpies usually start from red P or else from white P, which lies higher).", "The relaxed crystal is itself among the listed phases, one from the Materials Project."], "caution": "Some of these results are doubtful; see the notes after them.", "structure": {"cell": {"a": 11.533, "b": 7.442, "c": 8.612, "beta": 103.82}, "sites": [["Sr", "4i", 0.0423, 0, 0.2401], ["Sr", "4i", 0.2933, 0, 0.7234], ["P", "4i", 0.3275, 0, 0.3396], ["P", "4i", 0.4154, 0, 0.1338], ["P", "8j", 0.0976, 0.263, 0.5235], ["P", "8j", 0.1513, 0.2476, 0.987]], "relaxed_in": "r²SCAN", "before_relaxation": {"source": "a calculated one from the Materials Project", "space_group": "C2/m", "cell": {"a": 11.536, "b": 7.437, "c": 8.617, "beta": 103.87}, "sites": [["Sr", "4i", 0.0427, 0, 0.2404], ["Sr", "4i", 0.2933, 0, 0.7231], ["P", "4i", 0.328, 0, 0.3395], ["P", "4i", 0.4148, 0, 0.1338], ["P", "8j", 0.0972, 0.2636, 0.5238], ["P", "8j", 0.1515, 0.2479, 0.9867]]}}, "values": {"formation_energy_eV_per_atom": -0.784, "energy_above_hull_meV_per_atom": 0, "cohesive_energy_eV_per_atom": 3.77, "band_gap_eV": 0.58, "gap_is_direct": true, "least_direct_gap_eV": 0.58, "density_g_per_cm3": 3.34, "volume_Å3_per_atom": 22.43, "magnetic_order": "none", "dimensions_of_bonding": 3, "is_polar": false, "nearest_neighbours_Å": {"P–P": 2.18, "Sr–P": 3.07}, "neighbours": {"Sr1": "9 P at 3.07 to 3.49 Å [2 more P at 4.02 Å]", "Sr2": "11 P at 3.07 to 3.61 Å [2 more P at 3.97 Å]", "P1": "3 P (2 at 2.18 and 1 at 2.24 Å) and 2 Sr at 3.20 and 3.42 Å", "P2": "3 P (2 at 2.20 and 1 at 2.24 Å) and 1 Sr at 3.29 Å", "P3": "2 P at 2.18 and 2.19 Å (111° apart) and 4 Sr at 3.07 to 3.49 Å", "P4": "2 P at 2.20 and 2.23 Å (105° apart) and 4 Sr at 3.07 to 3.61 Å"}, "shortest_distances_of_other_pairs_Å": {"Sr–Sr": 3.96}, "lowest_mixture_of_other_formulas": [{"formula": "Sr3P14", "space_group": "P2_1/c", "share_of_atoms": 0.531, "formation_energy_eV_per_atom": -0.57, "structure_is_from": "the Materials Project"}, {"formula": "SrP2", "space_group": "P2_1/c", "share_of_atoms": 0.469, "formation_energy_eV_per_atom": -0.955, "structure_is_from": "the Materials Project"}], "energy_above_that_mixture_meV_per_atom": -34}, "notes_on_the_results": {"notes": ["With a gap as narrow as this crystal's, r²SCAN can put the wrong valley lowest, as it does in Ge.", "Through its 9 P, Sr1 shares faces with 4 Sr, edges with 3 Sr, and corners with 4 Sr. Through its 11 P, Sr2 shares faces with 2 Sr, edges with 8 Sr, and corners with 4 Sr.", "Another structure of this formula, a measured one (COD 1531295) in space group C2/m too, lies 4 meV per atom above the crystal, which counts as a tie, and has nearly the same volume.", "No moments survive from a start with parallel spins.", "The band gap is direct, at Γ.", "At its size, the gap in r²SCAN is typically 20 to 40% too narrow, by our tests, and can be under half the real one."]}, "run_times": {"relaxation_and_ground_state": ["r²SCAN single point (16 atoms, 30 k-points, spin-polarised): 9 s on 4 vCPUs (AMD EPYC).", "r²SCAN single point (16 atoms, 128 k-points): 8 s on 16 vCPUs (AMD EPYC).", "r²SCAN relaxation (16 atoms, 60 k-points, 7 steps): 12 s on 16 vCPUs (AMD EPYC).", "r²SCAN single point with band energies, 2 runs (16 atoms, 72 k-points): 7 s (bands at 27 k-points) and 12 s (bands at 113 k-points) on 16 vCPUs (AMD EPYC).", "Together these used 11 vCPU-minutes."]}}